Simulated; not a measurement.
{"formula": "Sr2Eu(AsO4)2", "space_group": "R-3m", "property": "Mössbauer parameters", "of": {"nucleus": "151Eu"}, "method": {"name": "r²SCAN", "program": "dft", "known_error": "In our tests its isomer shifts missed 26 measured ones by 1.3 mm/s on average, of a range of 14."}, "notes": ["The parameters are for atoms at rest. Velocities are for the γ ray of 21.54 keV. The coupling is eQVzz, for the ground level's tabulated quadrupole moment Q of +903 mb (Stone, IAEA, INDC(NDS)-0833, 2021).", "The isomer shift is against EuF₃, from the density at the nucleus by a straight line that is fitted to the measured shifts of 26 sites. It spreads the shifts of Eu(II) about half as widely again as they are measured. For Eu(III) it has held only in oxides and a fluoride. Beside Cl and Br, r²SCAN left that ion partly divalent, and its shift 4 mm/s too low. We haven't compared this nucleus's calculated couplings with measured ones.", "Spin–orbit coupling is left out, which can move the gradients at and beside Eu. In our tests it moved some heavy elements' by next to nothing, and Bi's in Bi₂Se₃ by over half.", "The gradients are those of the magnetic state, whose order, uneven filling of the orbitals or slight distortion can give a site a gradient or an asymmetry that the structure's symmetry forbids.", "In a metal, Eu that is really trivalent or of intermediate valence can come out too nearly divalent, with a shift that is several mm/s too low.", "The remaining notes are on the crystal's structure and ground state.", "r²SCAN can make the volume of a compound of divalent Eu 5% too small.", "r²SCAN can choose the wrong magnetic order in a metal."], "caution": "The crystal's structure or ground state is in some doubt; see the notes after the results.", "values": {"sites": {"Eu": {"isomer_shift_mm_per_s": -15.1, "quadrupole_coupling_mm_per_s": -31.5, "Vzz_1e21_V_per_m2": -25.1, "asymmetry": 0, "Vzz_axis": "along c"}}}, "structure": {"cell": {"a": 5.588, "c": 20.066}, "sites": [["Sr", "6c", 0, 0, 0.2034], ["Eu", "3a", 0, 0, 0], ["As", "6c", 0, 0, 0.4062], ["O", "6c", 0, 0, 0.3226], ["O", "18h", 0.165, 0.835, 0.5656]], "relaxed_in": "r²SCAN", "starting_structure": "a calculated one, made by putting other elements into a structure from the Materials Project or the Crystallography Open Database and relaxing it with the learned potential PET-OMat"}, "ground_state": {"method": "r²SCAN", "program": "dft", "energy_above_hull_meV_per_atom": 33, "magnetic_order": "ferromagnetic", "kind_of_order_is_decided_in_this_method": false}, "notes_on_the_results": {"notes": ["No hyperfine field is given, since in our tests at Eu and Gd its contact part was 3 to 8 times the whole measured field.", "The remaining notes are on the crystal's structure and ground state.", "The magnetic order is undecided, since the lowest states are too close to rank with confidence.", "r²SCAN puts europium's filled 4f states too high, which often closes a gap, and then makes its magnetic order unreliable. In that functional the crystal's electrons nearly fill whole bands, so the real one may well be a semiconductor."]}, "run_times": {"this_property": ["r²SCAN single point with electric field gradients, 2 runs (13 atoms, spin-polarised): 33 s (675 k-points) and 40 s (1,372 k-points) on 16 vCPUs."]}}